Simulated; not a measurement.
{"formula": "VNi9Si2", "space_group": "P4/mmm", "property": "plasma frequency and Fermi velocity", "method": {"name": "r²SCAN", "program": "The DFT code and BoltzTraP2 26.3.1", "known_error": "In our tests on 28 metals, its plasma frequencies missed the measured ones by 13% in the median and were mostly too high, most of all in the magnets Fe and FeSn, at 1.7 and 2.6 times the measured."}, "notes": ["BoltzTraP2 interpolated the bands from 385 irreducible k-points. The sums over the Fermi surface are at 300 K, without spin–orbit coupling. The plasma frequency is Drude's, unscreened. All electrons are taken to have one mean free path λ, which isn't calculated. Correlations that make electrons heavier are left out.", "These are the figures of the magnetic order that is given, and can change much with that order."], "caution": "The crystal's structure or ground state is in some doubt; see the notes after the results.", "values": {"plasma_frequency_eV": 2.07, "rms_fermi_velocity_1e5_m_per_s": 2.07, "resistivity_times_mean_free_path_1e-16_ohm_m2": 25.7, "lowest_plasma_frequency_eV": 1.23, "highest_plasma_frequency_eV": 2.38, "resistivity_times_mean_free_path_along_best_axis_1e-16_ohm_m2": 19.8, "resistivity_times_mean_free_path_along_worst_axis_1e-16_ohm_m2": 63.3, "spin_polarisation_of_current_percent": 14}, "structure": {"cell": {"a": 3.485, "c": 10.432}, "sites": [["V", "1a", 0, 0, 0], ["Ni", "1c", 0.5, 0.5, 0], ["Ni", "2e", 0, 0.5, 0.5], ["Ni", "2h", 0.5, 0.5, 0.3344], ["Ni", "4i", 0, 0.5, 0.1682], ["Si", "2g", 0, 0, 0.3366]], "relaxed_in": "r²SCAN", "starting_structure": "a calculated one from the Alexandria database"}, "ground_state": {"method": "r²SCAN", "program": "dft", "energy_above_hull_meV_per_atom": 8, "magnetic_order": "ferromagnetic", "kind_of_order_is_decided_in_this_method": false}, "notes_on_the_results": {"notes": ["The plasma frequency is 2.38 eV in the ab plane and 1.23 along c, with a root mean square of 2.07.", "The resistivity times λ is 19.8 × 10⁻¹⁶ Ω m² in the ab plane and 63.3 along c, with a harmonic mean of 25.7.", "The mean plasma frequency is 1.56 eV for the majority spin and 1.36 eV for the minority spin, which add in squares. In these sums the two spins have 0.26 and 0.14 states per eV and atom, with root-mean-square velocities of 1.93 and 2.32 × 10⁵ m/s. With one relaxation time, the current's spin polarisation is 14%, in favour of the majority spin.", "The remaining notes are on the crystal's structure and ground state.", "The magnetic order is undecided, since the lowest states are too close to rank with confidence. DFT often gives a metal weak moments that the real one lacks, so this one's may not be real."]}, "run_times": {"this_property": ["r²SCAN single point with band energies, 5 runs (12 atoms, 768 k-points, spin-polarised): from 18 s (bands at 72 k-points) to 53 s (bands at 320 k-points) on 16 vCPUs (Intel Xeon), summing to 3.1 min.", "BoltzTraP2, band interpolation and Boltzmann transport, 3 runs (12 atoms, 22 bands): from 9 s (72 irreducible k-points) to 12 s (385 irreducible k-points) on 4 vCPUs (AMD EPYC), summing to 31 s.", "Together these used 52 vCPU-minutes."]}}